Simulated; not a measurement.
{"formula": "Mo4O11", "space_group": "Pnma", "property": "magnetic ground state among collinear orders", "method": {"name": "r²SCAN", "program": "dft", "known_error": "On oxides and halides that come out as metals without a U in our tests, it told rightly whether a magnet has a net moment or is an antiferromagnet in 25 of 44, and gave moments to 32 of 38 that have no magnetic order. Its competing phases and elements may have used any of our builds. Put on one zero, their energies agreed within 0.13 meV per atom in nine of ten, but about one magnetic run in fifty ended in another state."}, "structure": {"cell": {"a": 24.54, "b": 5.492, "c": 6.773}, "sites": [["Mo", "4c", 0.0287, 0.25, 0.1578], ["Mo", "4c", 0.1465, 0.25, 0.8041], ["Mo", "4c", 0.2946, 0.25, 0.6322], ["Mo", "4c", 0.4135, 0.25, 0.9801], ["O", "4a", 0, 0, 0], ["O", "4c", 0.0935, 0.25, 0.9835], ["O", "4c", 0.2235, 0.25, 0.678], ["O", "4c", 0.3357, 0.25, 0.8463], ["O", "4c", 0.4694, 0.25, 0.1573], ["O", "8d", 0.0632, 0.504, 0.3255], ["O", "8d", 0.1248, 0.0021, 0.6588], ["O", "8d", 0.1895, 0.0081, 0.9929]], "relaxed_in": "r²SCAN", "starting_structure": "a measured one from the Crystallography Open Database"}, "values": {"magnetic_order": "none", "kind_of_order_is_decided_in_this_method": true, "net_moment_μB_per_formula_unit": 0.0}, "ground_state": {"method": "r²SCAN", "program": "dft", "energy_above_hull_meV_per_atom": 0}, "notes_on_the_results": {"notes": ["In r²SCAN+U the crystal comes out ferrimagnetic instead.", "No lower state came from starting with parallel or opposed spins. The first, coarse run had moments, which died in the relaxation.", "The ground state's Fermi level lies about 0.9 eV above a gap of about 1.3 eV, with 8 electrons between them for every 60 atoms."]}}